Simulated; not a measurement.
{"material": "amorphous SiO₂/largely crystalline HfO₂ with an oxide layer of 75% V and 25% Zr", "family": "dipole layers between amorphous silica and largely crystalline hafnia", "design": {"dopant": "Zr", "codopant": "V", "share": 75}, "added_cations_1e14_per_cm2": {"V": 5.44, "Zr": 1.81}, "method": "Learned potentials made this structure. NEP89 quenched the two films, and PET-MAD relaxed them, and then, with every mass set to 25 u, melted the middle of the stack at 5000 K, held it at 3200 K for 4.5 ps, cooled it to 1400 K in 9 ps and then to 100 K, and relaxed it. r²SCAN at 500 eV (PAW, Γ point, dipole correction) then relaxed it for up to 12 steps, towards 0.12 eV/Å. Atoms tagged 0 stayed where the potentials put them, and those tagged 2 moved as one body. The undoped stacks' and crystalline oxides' values were calculated beforehand in the DFT code, with the same PAW files. A threshold shift is the vacuum step of a blank, which is the same stack with a layer of HfO₂, less this stack's.", "check_against_measurements": "This method missed its check: for six elements, differences between mean shifts were 0.32 V off, where 0.25 was allowed and predicting no change gives 0.44. That supports a large change's direction, and not its size. The other quantities are unchecked. No measured shift was compared for V. No measured shift was compared for Zr.", "limits": "There is no silicon channel, gate metal or fixed charge, and the layer was put at the interface by hand. The potentials have no explicit long-range electrostatics. PET-MAD's energies favour large dipoles more than r²SCAN's do, so it probably exaggerates differences between layers. The slab's free faces can set its gap. The melt's height is fixed by an assumed volume for each oxide, which the added thickness mostly repeats.", "note": "This is one small glass. Its step scatters from glass to glass by 0.6 to 1.2 V, depending on the layer, so only the mean of many is a prediction. A state's shares are as the DFT code divides it among the atoms, and another division would give other shares.", "zero_of_the_shifts": "The blank only adds HfO₂ to HfO₂, which should shift nothing, yet its vacuum step lies 0.26 ± 0.05 V from that of the stack with no layer, for an unknown cause. So the zero of these shifts is unsure by about that much, and those from the blank were mostly more negative than the measured ones. This layer's mean shift is negative from the blank and positive from the stack with no layer, so the calculation doesn't show which way it moves a threshold.", "threshold_shift_of_all_cells_V": {"mean": -0.141, "standard_error": 0.065, "cells": 125, "mean_from_the_stack_with_no_layer": 0.126}, "r2SCAN": {"vacuum_step_hafnia_less_silica_eV": -0.686, "slab_gap_eV": 1.704, "highest_filled_state_shares": {"O": 0.96, "Si": 0.0, "Hf": 0.04, "V": 0.0, "Zr": 0.0}, "lowest_empty_state_shares": {"O": 0.27, "Si": 0.01, "Hf": 0.01, "V": 0.72, "Zr": 0.0}, "threshold_shift_V": -1.003, "largest_force_left_eV_per_angstrom": 0.099, "dopants": {"V": {"effective_coordination_number": 3.84, "oxygen_bond_angstrom": 1.716, "share_of_its_oxygens_on_Si": 0.1, "share_of_its_oxygens_on_Hf": 0.57}, "Zr": {"effective_coordination_number": 4.92, "oxygen_bond_angstrom": 2.044, "share_of_its_oxygens_on_Si": 0.27, "share_of_its_oxygens_on_Hf": 0.55}}, "Si_O_Si_bridges": 44, "oxygens_on_one_Si": 8, "O_O_bonds": 0}, "structure_from_the_learned_potentials": {"cell_angstrom": [10.5, 10.5, 30.0], "elements": "O O O O O O O O O Si O O Si Si O Si Si Si O O O O O O O Si O O O O O Si O O O O O O O O O O Si Si Si O Si O O O Si O O O Si Si O O Si Si Si O Si O Si Si O O Si O Si Si O Hf O O O O O O O Hf Hf O O O Hf Hf O Hf O O O Hf Hf O Hf O O O Hf O O O O O O Hf O O O O Hf O O Hf O Hf Hf O O O O Hf O Hf O O O O O Hf O Hf Hf O Hf Hf O Hf O Hf O O O O O O O O V O V Zr V V V O O O Zr O O O O O O O O V O", "tags": "100100010010101110101101110110001101111000110010000000101110111110110000222121121221112121122211111112121211212221111122122112111222221221222122111111111111111111111111111", "positions_angstrom": [[0.648, 1.172, 10.422], [7.977, 2.748, 7.08], [0.426, 9.484, 7.663], [2.558, 7.551, 11.622], [2.584, 2.646, 5.953], [4.185, 0.449, 6.414], [9.515, 9.741, 5.476], [1.731, 5.59, 10.213], [2.039, 4.202, 7.979], [7.746, 1.691, 8.276], [0.064, 10.081, 12.576], [6.371, 1.012, 7.819], [2.05, 0.725, 9.669], [0.568, 9.525, 6.036], [6.65, 3.636, 13.936], [5.256, 4.868, 9.831], [1.574, 6.273, 11.701], [9.56, 9.828, 8.45], [6.808, 10.235, 10.207], [1.297, 8.131, 5.539], [8.615, 5.795, 10.43], [3.366, 1.278, 10.421], [8.597, 4.931, 5.839], [7.773, 7.139, 12.322], [7.514, 2.244, 9.761], [2.383, 4.98, 14.556], [0.085, 3.268, 6.451], [6.225, 7.722, 10.302], [5.609, 5.533, 11.304], [8.351, 9.051, 7.695], [9.152, 0.88, 8.28], [5.559, 10.349, 7.072], [3.735, 2.798, 12.487], [0.02, 6.715, 11.914], [2.138, 6.81, 7.714], [2.105, 9.628, 10.036], [9.682, 9.552, 10.047], [5.85, 1.641, 11.656], [1.956, 5.378, 13.025], [9.245, 4.48, 8.423], [2.243, 1.184, 8.105], [7.773, 6.522, 7.79], [9.01, 6.15, 11.955], [2.915, 9.098, 11.356], [9.147, 3.828, 6.914], [1.614, 5.299, 5.656], [4.404, 2.253, 11.135], [8.038, 7.598, 5.453], [1.598, 0.23, 5.703], [6.657, 4.666, 9.05], [1.607, 3.85, 6.461], [4.051, 5.562, 8.973], [10.165, 6.702, 6.819], [6.602, 9.758, 5.932], [7.201, 1.142, 10.902], [1.216, 6.734, 6.379], [1.286, 0.342, 14.923], [5.417, 7.434, 13.102], [5.641, 9.169, 9.873], [2.69, 1.112, 6.536], [6.244, 6.974, 11.762], [0.129, 2.492, 16.902], [10.031, 0.198, 11.184], [4.46, 9.334, 10.966], [1.229, 9.778, 13.686], [8.066, 5.465, 8.97], [4.685, 3.394, 10.069], [8.631, 0.936, 11.641], [8.619, 6.443, 6.417], [5.19, 9.317, 8.304], [2.451, 5.576, 8.727], [8.099, 9.102, 6.083], [5.641, 4.024, 22.73], [4.171, 7.524, 24.117], [2.876, 2.277, 24.492], [6.315, 5.679, 20.93], [5.318, 9.274, 24.542], [0.691, 5.811, 20.993], [2.433, 2.838, 18.0], [8.171, 4.025, 22.54], [9.754, 2.287, 21.044], [6.758, 5.774, 23.02], [1.507, 2.277, 23.017], [5.329, 2.506, 18.178], [7.572, 4.071, 18.6], [4.018, 3.443, 20.276], [1.508, 9.276, 23.015], [0.603, 7.698, 16.229], [0.069, 2.274, 24.544], [0.981, 4.473, 17.096], [6.761, 2.273, 20.826], [2.876, 9.279, 24.489], [2.874, 5.78, 24.491], [4.171, 0.524, 24.12], [8.759, 2.604, 17.532], [3.635, 1.739, 15.416], [9.849, 4.263, 20.816], [4.138, 8.101, 19.16], [7.145, 7.102, 18.455], [5.879, 0.204, 16.677], [0.106, 0.664, 20.189], [2.921, 7.526, 22.532], [9.351, 9.641, 20.628], [5.316, 5.773, 24.542], [1.045, 8.335, 14.399], [8.125, 5.777, 24.496], [5.995, 0.16, 19.188], [5.968, 3.995, 19.836], [0.391, 4.026, 22.73], [8.899, 1.225, 19.023], [0.392, 7.526, 22.729], [0.069, 9.276, 24.542], [9.422, 7.525, 24.122], [1.655, 2.162, 20.719], [10.083, 5.958, 16.622], [8.729, 5.959, 18.263], [4.873, 6.926, 16.07], [1.802, 1.379, 16.511], [4.17, 4.023, 24.12], [8.171, 0.526, 22.538], [2.181, 5.43, 18.295], [8.127, 2.277, 24.497], [8.172, 7.524, 22.538], [7.617, 0.391, 20.407], [4.972, 5.59, 18.802], [6.758, 2.276, 23.022], [10.082, 7.456, 18.723], [8.771, 5.955, 20.339], [6.964, 8.708, 15.4], [2.921, 0.526, 22.534], [5.643, 0.526, 22.73], [9.424, 0.524, 24.121], [0.392, 0.526, 22.726], [1.506, 5.777, 23.016], [2.56, 9.495, 18.96], [5.318, 2.274, 24.547], [6.759, 9.275, 23.02], [5.935, 7.384, 19.934], [5.645, 7.524, 22.729], [9.421, 4.025, 24.124], [8.127, 9.278, 24.495], [9.991, 7.573, 20.662], [2.918, 4.026, 22.536], [0.068, 5.776, 24.545], [3.631, 0.78, 19.555], [2.584, 9.881, 12.749], [4.413, 9.117, 14.884], [3.447, 0.105, 17.23], [6.72, 9.057, 20.885], [2.085, 8.192, 17.494], [4.703, 0.219, 15.379], [5.653, 0.925, 14.233], [2.934, 2.404, 19.614], [4.773, 2.93, 14.104], [7.827, 4.711, 14.518], [5.705, 7.723, 14.857], [8.072, 9.804, 16.554], [7.887, 9.556, 18.115], [8.947, 4.995, 13.13], [1.392, 9.308, 20.611], [3.624, 6.569, 17.737], [1.112, 0.379, 18.377], [3.963, 4.649, 14.63], [7.064, 6.132, 14.884], [2.037, 6.097, 15.739], [8.306, 1.011, 16.353], [9.558, 8.99, 16.208], [1.621, 3.701, 15.27], [10.078, 4.211, 18.718], [4.999, 0.886, 18.126], [8.395, 3.988, 15.981]]}, "structure_after_r2SCAN": {"cell_angstrom": [10.5, 10.5, 30.0], "elements": "O O O O O O O O O Si O O Si Si O Si Si Si O O O O O O O Si O O O O O Si O O O O O O O O O O Si Si Si O Si O O O Si O O O Si Si O O Si Si Si O Si O Si Si O O Si O Si Si O Hf O O O O O O O Hf Hf O O O Hf Hf O Hf O O O Hf Hf O Hf O O O Hf O O O O O O Hf O O O O Hf O O Hf O Hf Hf O O O O Hf O Hf O O O O O Hf O Hf Hf O Hf Hf O Hf O Hf O O O O O O O O V O V Zr V V V O O O Zr O O O O O O O O V O", "tags": "100100010010101110101101110110001101111000110010000000101110111110110000222121121221112121122211111112121211212221111122122112111222221221222122111111111111111111111111111", "positions_angstrom": [[0.612, 1.149, 10.392], [7.977, 2.748, 7.08], [0.426, 9.484, 7.663], [2.668, 7.561, 11.516], [2.584, 2.646, 5.953], [4.185, 0.449, 6.414], [9.515, 9.741, 5.476], [1.723, 5.586, 10.191], [2.039, 4.202, 7.979], [7.746, 1.691, 8.276], [-0.006, 10.06, 12.535], [6.371, 1.012, 7.819], [2.013, 0.711, 9.646], [0.568, 9.525, 6.036], [6.775, 3.869, 13.5], [5.25, 4.85, 9.79], [1.626, 6.344, 11.64], [9.56, 9.828, 8.45], [6.8, 10.264, 10.213], [1.297, 8.131, 5.539], [8.673, 5.849, 10.381], [3.317, 1.268, 10.408], [8.597, 4.931, 5.839], [7.797, 7.198, 12.219], [7.502, 2.266, 9.75], [2.582, 5.047, 14.427], [0.085, 3.268, 6.451], [6.22, 7.721, 10.216], [5.619, 5.52, 11.252], [8.351, 9.051, 7.695], [9.152, 0.88, 8.28], [5.559, 10.349, 7.072], [3.709, 2.994, 12.3], [0.096, 6.897, 11.794], [2.138, 6.81, 7.714], [2.11, 9.612, 9.958], [9.642, 9.541, 10.042], [5.793, 1.711, 11.619], [2.019, 5.473, 12.957], [9.245, 4.48, 8.423], [2.243, 1.184, 8.105], [7.773, 6.522, 7.79], [9.103, 6.302, 11.855], [2.938, 9.122, 11.281], [9.147, 3.828, 6.914], [1.614, 5.299, 5.656], [4.352, 2.296, 11.015], [8.038, 7.598, 5.453], [1.598, 0.23, 5.703], [6.657, 4.666, 9.05], [1.607, 3.85, 6.461], [4.051, 5.562, 8.973], [10.165, 6.702, 6.819], [6.602, 9.758, 5.932], [7.172, 1.179, 10.9], [1.216, 6.734, 6.379], [1.272, 0.438, 14.748], [5.426, 7.498, 12.954], [5.652, 9.188, 9.857], [2.69, 1.112, 6.536], [6.261, 6.975, 11.666], [0.21, 2.704, 16.589], [9.981, 0.203, 11.162], [4.483, 9.393, 10.938], [1.211, 9.81, 13.587], [8.066, 5.465, 8.97], [4.702, 3.346, 9.886], [8.6, 0.966, 11.631], [8.619, 6.443, 6.417], [5.19, 9.317, 8.304], [2.451, 5.576, 8.727], [8.099, 9.102, 6.083], [5.837, 4.282, 22.325], [4.368, 7.783, 23.712], [3.072, 2.536, 24.088], [6.484, 5.936, 20.54], [5.514, 9.532, 24.138], [0.805, 6.066, 20.617], [2.576, 3.103, 17.64], [8.367, 4.284, 22.135], [9.916, 2.519, 20.719], [6.954, 6.032, 22.616], [1.703, 2.535, 22.613], [5.495, 2.743, 17.754], [7.682, 4.332, 18.21], [4.182, 3.685, 19.908], [1.705, 9.534, 22.61], [0.559, 7.886, 16.173], [0.266, 2.532, 24.139], [1.124, 4.648, 16.896], [6.961, 2.554, 20.43], [3.073, 9.537, 24.085], [3.071, 6.038, 24.086], [4.368, 0.782, 23.715], [8.88, 2.804, 17.251], [3.7, 1.826, 14.976], [9.979, 4.488, 20.484], [4.273, 8.358, 18.821], [7.261, 7.353, 18.052], [5.995, 0.236, 16.503], [0.287, 0.903, 19.871], [3.118, 7.784, 22.128], [9.54, 9.861, 20.272], [5.512, 6.032, 24.138], [1.071, 8.382, 14.317], [8.322, 6.035, 24.092], [6.047, 0.485, 19.0], [6.109, 4.251, 19.49], [0.587, 4.285, 22.326], [9.106, 1.453, 18.696], [0.588, 7.785, 22.325], [0.266, 9.534, 24.138], [9.618, 7.784, 23.718], [1.791, 2.488, 20.354], [10.155, 6.074, 16.307], [8.795, 6.158, 17.93], [4.939, 7.202, 15.882], [1.911, 1.653, 16.132], [4.366, 4.282, 23.716], [8.368, 0.784, 22.133], [2.206, 5.65, 18.188], [8.324, 2.536, 24.093], [8.369, 7.783, 22.134], [7.796, 0.603, 20.021], [5.083, 5.824, 18.462], [6.955, 2.534, 22.618], [10.203, 7.687, 18.321], [8.902, 6.202, 19.969], [7.079, 8.877, 15.153], [3.117, 0.784, 22.129], [5.84, 0.784, 22.326], [9.62, 0.782, 23.716], [0.589, 0.784, 22.322], [1.703, 6.036, 22.612], [2.715, 9.74, 18.622], [5.514, 2.533, 24.142], [6.956, 9.534, 22.615], [6.067, 7.64, 19.552], [5.842, 7.783, 22.325], [9.618, 4.283, 23.719], [8.323, 9.536, 24.091], [10.122, 7.799, 20.303], [3.115, 4.284, 22.131], [0.265, 6.034, 24.14], [3.734, 1.055, 19.22], [2.536, 9.921, 12.628], [4.556, 9.33, 14.542], [3.604, 0.369, 16.883], [6.912, 9.266, 20.493], [2.182, 8.41, 17.232], [4.819, 0.343, 15.145], [5.912, 1.154, 14.156], [3.074, 2.668, 19.254], [4.934, 3.013, 13.799], [7.895, 4.863, 14.252], [5.902, 7.776, 14.67], [8.077, 10.03, 16.367], [7.949, 9.864, 17.967], [9.141, 5.154, 13.021], [1.582, 9.57, 20.272], [3.635, 6.756, 17.5], [1.278, 0.641, 18.057], [4.164, 4.724, 14.451], [7.109, 6.29, 14.731], [2.252, 6.129, 15.649], [8.349, 1.197, 16.097], [9.557, 9.192, 16.022], [1.817, 3.748, 15.087], [10.164, 4.387, 18.406], [5.133, 1.126, 17.823], [8.435, 4.067, 15.622]]}, "run_times": ["melt and quench of 2 cells with the learned potential PET-MAD, 64 runs (171 atoms): 2,370 to 6,006 s each on 4 vCPUs (AMD EPYC, Intel Xeon).", "r²SCAN relaxation, 128 runs (171 atoms): 114 to 1,258 s each on 16 vCPUs (AMD EPYC, Intel Xeon).", "HSE06 single point, 3 runs (171 atoms): 1,173 to 1,382 s each on 16 vCPUs (Intel Xeon)."]}